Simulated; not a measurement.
{"formula": "Mg4Au3Ga", "space_group": "P4/mmm", "property": "electric field gradients and quadrupole couplings", "method": {"name": "r²SCAN", "program": "dft", "known_error": "In our tests on 74 crystals, 83 quadrupole couplings of various elements lay typically 10% from the measured ones, and within 25% four times in five, though small ones can be far off."}, "notes": ["Spin–orbit coupling is left out, which can move the gradients at and beside Au. In our tests it moved some heavy elements' by next to nothing, and Bi's in Bi₂Se₃ by over half."], "caution": "Some of these results are doubtful; see the notes after them.", "values": {"sites": null}, "structure": {"cell": {"a": 3.296, "c": 13.082}, "sites": [["Mg", "2g", 0, 0, 0.1232], ["Mg", "2g", 0, 0, 0.3674], ["Au", "1c", 0.5, 0.5, 0], ["Au", "2h", 0.5, 0.5, 0.2484], ["Ga", "1d", 0.5, 0.5, 0.5]], "relaxed_in": "r²SCAN", "starting_structure": "a calculated one from the Alexandria database"}, "ground_state": {"method": "r²SCAN", "program": "dft", "energy_above_hull_meV_per_atom": 24, "magnetic_order": "none"}, "notes_on_the_results": {"notes": ["The gradients are for atoms at rest. Vzz is the tensor's principal value of largest size, in 10²¹ V/m², and η its asymmetry. C_Q is the size of eQVzz/h, for ¹⁹⁷Au, which has spin 3/2 and Q = +547 mb (Stone, IAEA, INDC(NDS)-0833, 2021). A site's number counts its element's sites in the structure's order. None is given as a value, since a gradient at Au didn't settle.", "At Au1, Vzz = −1.34 along c and η = 0, so ¹⁹⁷Au has C_Q = 17.7 MHz and its NQR line at 8.87 MHz.", "The gradient at Au2 didn't settle, since its Vzz of about +0.18 changes by 0.33 on a coarser mesh of k-points.", "By Löwdin's projections, Au1's d orbitals hold 9.83 electrons, and dxy + dx²−y² − (dxz + dyz)/2 − dz² is 0.00, with z along the axis of Vzz. These counts move charge from anions to cations, so they compare only between sites with like neighbours, and to about 0.03 electron. A positive imbalance makes Vzz more positive, but uneven p orbitals, which aren't counted, often outweigh it.", "Vzz at other sites: Mg1 under 0.005 in size, Mg2 +0.04, Ga −0.08. Vzz at Ga is unsure, since it changes much with the k-points.", "At another element's site that isn't called unsure, a coarser mesh of k-points may change the gradient by up to a quarter, or by 0.04 × 10²¹ V/m² where it is small."]}, "run_times": {"this_property": ["r²SCAN single point with electric field gradients (8 atoms, 2,704 k-points, 800 eV cutoff): 27 s on 16 vCPUs (AMD EPYC).", "r²SCAN single point with electric field gradients (8 atoms, 1,350 k-points, 800 eV cutoff): 55 s on 4 vCPUs (AMD EPYC).", "r²SCAN single point (8 atoms, 676 k-points): 22 s on 4 vCPUs (AMD EPYC).", "Together these used 12 vCPU-minutes."]}}